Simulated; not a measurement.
{"material": "amorphous SiO₂/largely crystalline HfO₂ with an oxide layer of 50% Ge and 50% Ra", "family": "dipole layers between amorphous silica and largely crystalline hafnia", "design": {"dopant": "Ra", "codopant": "Ge", "share": 50}, "added_cations_1e14_per_cm2": {"Ge": 3.63, "Ra": 3.63}, "method": "Learned potentials made this structure. NEP89 quenched the two films, and PET-MAD relaxed them, and then, with every mass set to 25 u, melted the middle of the stack at 5000 K, held it at 3200 K for 4.5 ps, cooled it to 1400 K in 9 ps and then to 100 K, and relaxed it. r²SCAN at 500 eV (PAW, Γ point, dipole correction) then relaxed it for up to 12 steps, towards 0.12 eV/Å. Atoms tagged 0 stayed where the potentials put them, and those tagged 2 moved as one body. The undoped stacks' and crystalline oxides' values were calculated beforehand in the DFT code, with the same PAW files. A threshold shift is the vacuum step of a blank, which is the same stack with a layer of HfO₂, less this stack's.", "check_against_measurements": "This method missed its check: for six elements, differences between mean shifts were 0.32 V off, where 0.25 was allowed and predicting no change gives 0.44. That supports a large change's direction, and not its size. The other quantities are unchecked. No measured shift was compared for Ge. No measured shift was compared for Ra.", "limits": "There is no silicon channel, gate metal or fixed charge, and the layer was put at the interface by hand. The potentials have no explicit long-range electrostatics. PET-MAD's energies favour large dipoles more than r²SCAN's do, so it probably exaggerates differences between layers. The slab's free faces can set its gap. The melt's height is fixed by an assumed volume for each oxide, which the added thickness mostly repeats.", "note": "This is one small glass. Its step scatters from glass to glass by 0.6 to 1.2 V, depending on the layer, so only the mean of many is a prediction. A state's shares are as the DFT code divides it among the atoms, and another division would give other shares.", "zero_of_the_shifts": "The blank only adds HfO₂ to HfO₂, which should shift nothing, yet its vacuum step lies 0.26 ± 0.05 V from that of the stack with no layer, for an unknown cause. So the zero of these shifts is unsure by about that much, and those from the blank were mostly more negative than the measured ones.", "threshold_shift_of_all_cells_V": {"mean": -0.895, "standard_error": 0.082, "cells": 118, "mean_from_the_stack_with_no_layer": -0.644}, "r2SCAN": {"vacuum_step_hafnia_less_silica_eV": -0.375, "slab_gap_eV": 3.716, "highest_filled_state_shares": {"Si": 0.0, "O": 0.96, "Hf": 0.03, "Ra": 0.01, "Ge": 0.0}, "lowest_empty_state_shares": {"Si": 0.0, "O": 0.39, "Hf": 0.61, "Ra": 0.0, "Ge": 0.0}, "threshold_shift_V": -1.538, "largest_force_left_eV_per_angstrom": 0.101, "dopants": {"Ge": {"effective_coordination_number": 4.92, "oxygen_bond_angstrom": 1.829, "share_of_its_oxygens_on_Si": 0.37, "share_of_its_oxygens_on_Hf": 0.63}, "Ra": {"effective_coordination_number": 6.81, "oxygen_bond_angstrom": 2.903, "share_of_its_oxygens_on_Si": 0.24, "share_of_its_oxygens_on_Hf": 0.84}}, "Si_O_Si_bridges": 43, "oxygens_on_one_Si": 10, "O_O_bonds": 0}, "structure_from_the_learned_potentials": {"cell_angstrom": [10.5, 10.5, 30.0], "elements": "Si Si O O O O Si Si O Si Si Si O O Si O O O O O Si Si Si O Si Si O O Si Si O Si O O O O O Si Si O O O O O O O O O O O Si O Si O O O Si O O O Si O O O O O O O O Si Si O O O O O O O O Hf Hf O Hf Hf O O Hf O O Hf Hf O O O Hf O O O O O O O Hf O O Hf Hf Hf Hf O O Hf Hf O O O Hf Hf O O O O O O Hf O O Hf Hf O O O O Hf O O Hf O O O Hf O Hf O O Ra O O Ra Ge O Ge O Ge O Ra O O Ra Ge O O O O", "tags": "01010001011101111101010101100000111011110001101110110101101000011001101012222211222222211221121212121111111222211221222111212212121221111122111111111111111111111111", "positions_angstrom": [[0.085, 1.847, 6.514], [1.062, 8.19, 9.564], [5.733, 1.923, 9.176], [8.8, 0.448, 14.776], [9.48, 2.924, 5.883], [9.494, 8.159, 6.454], [8.336, 3.964, 6.509], [5.097, 3.91, 11.343], [6.788, 7.422, 6.224], [1.304, 10.152, 12.017], [6.841, 1.745, 10.301], [1.995, 6.324, 13.38], [6.843, 3.628, 5.935], [3.996, 3.469, 10.2], [4.226, 6.955, 11.473], [10.246, 7.297, 10.015], [8.063, 3.722, 14.457], [0.396, 6.61, 13.586], [8.656, 5.58, 6.405], [9.36, 8.433, 14.777], [0.212, 9.227, 6.805], [0.052, 2.463, 11.668], [4.4, 2.756, 8.781], [10.174, 2.398, 14.923], [8.275, 7.118, 6.886], [8.723, 7.906, 9.864], [2.676, 6.486, 11.888], [4.267, 8.167, 5.442], [3.259, 9.254, 6.193], [3.869, 7.798, 8.561], [1.657, 8.867, 6.081], [5.261, 3.991, 6.196], [8.862, 9.535, 10.172], [7.452, 7.851, 10.961], [4.703, 3.389, 12.804], [4.216, 2.88, 5.571], [4.617, 8.01, 12.709], [7.626, 9.504, 11.274], [10.084, 6.997, 14.982], [2.597, 9.834, 12.964], [1.594, 2.156, 5.965], [10.28, 0.24, 6.318], [2.362, 7.375, 8.989], [4.528, 7.729, 10.07], [2.407, 4.979, 14.192], [8.092, 7.309, 8.506], [8.294, 1.67, 9.635], [1.515, 9.13, 10.793], [6.556, 3.169, 11.115], [3.715, 9.208, 7.763], [5.295, 2.342, 13.918], [0.006, 9.809, 12.905], [5.203, 6.975, 6.122], [8.821, 6.077, 15.353], [8.313, 3.641, 8.09], [9.171, 1.886, 12.33], [9.194, 9.683, 13.802], [0.012, 2.103, 8.115], [7.902, 9.492, 12.863], [4.516, 6.73, 7.561], [3.172, 1.799, 6.242], [5.078, 5.465, 5.496], [3.427, 1.845, 7.853], [10.156, 3.259, 10.3], [1.101, 1.191, 11.514], [3.462, 0.288, 5.685], [4.916, 3.97, 7.808], [6.119, 2.179, 20.374], [6.637, 0.267, 11.0], [9.313, 2.744, 8.984], [3.536, 8.762, 13.773], [0.502, 9.185, 8.423], [0.877, 8.766, 19.265], [4.446, 4.308, 22.745], [1.97, 2.552, 24.502], [4.779, 6.057, 24.556], [10.029, 2.55, 24.557], [1.97, 6.055, 24.503], [7.342, 4.462, 17.194], [7.637, 6.041, 18.495], [3.336, 9.554, 23.029], [7.219, 9.556, 24.501], [5.924, 7.803, 24.131], [0.672, 4.299, 24.132], [4.446, 0.805, 22.746], [1.918, 7.805, 22.544], [0.671, 7.801, 24.131], [7.86, 0.648, 18.906], [7.394, 4.494, 19.79], [0.675, 0.8, 24.132], [8.587, 9.553, 23.029], [6.017, 9.953, 20.421], [6.235, 6.99, 17.283], [9.699, 0.802, 22.744], [2.23, 7.575, 20.342], [7.169, 7.801, 22.544], [2.456, 2.461, 14.936], [1.97, 9.552, 24.502], [8.613, 9.834, 20.927], [7.22, 6.056, 24.504], [0.642, 6.313, 20.186], [3.35, 9.224, 21.026], [5.317, 3.929, 20.689], [5.317, 3.291, 15.229], [2.462, 3.732, 17.453], [0.134, 7.013, 18.335], [7.596, 2.766, 18.716], [3.335, 6.056, 23.03], [5.921, 0.803, 24.132], [4.778, 9.553, 24.556], [7.216, 2.552, 24.501], [10.422, 0.931, 16.592], [9.085, 4.14, 16.145], [10.029, 6.051, 24.554], [1.919, 4.304, 22.546], [4.2, 5.456, 16.435], [8.586, 2.55, 23.03], [8.586, 6.051, 23.029], [4.776, 2.557, 24.558], [6.738, 1.646, 13.645], [8.575, 2.209, 20.809], [2.352, 6.502, 18.191], [9.696, 4.299, 22.746], [9.354, 9.898, 17.144], [3.336, 2.556, 23.029], [7.168, 0.803, 22.545], [4.761, 4.415, 18.823], [5.921, 4.305, 24.133], [4.457, 3.234, 17.018], [7.166, 4.305, 22.546], [6.093, 6.643, 19.835], [1.919, 0.806, 22.544], [9.697, 7.802, 22.742], [5.27, 8.22, 20.744], [8.832, 7.787, 18.736], [4.107, 8.203, 19.034], [4.57, 6.403, 18.274], [4.329, 1.074, 14.007], [4.447, 7.805, 22.743], [10.029, 9.551, 24.556], [9.63, 9.911, 19.13], [5.984, 2.168, 17.756], [2.193, 5.404, 16.458], [9.637, 5.292, 18.033], [0.537, 4.519, 15.639], [0.735, 3.673, 20.108], [3.881, 1.224, 16.797], [0.454, 0.892, 18.579], [6.482, 10.038, 16.697], [1.169, 3.417, 14.342], [0.622, 7.031, 16.268], [3.103, 0.752, 15.276], [1.525, 0.109, 15.748], [8.456, 2.094, 13.919], [3.611, 6.208, 20.896], [3.246, 0.702, 19.349], [5.125, 5.565, 11.484], [9.16, 2.499, 17.37], [6.19, 5.894, 14.612], [7.346, 0.725, 20.681], [4.057, 9.449, 15.125], [3.583, 2.872, 20.898], [2.706, 7.464, 14.307], [0.753, 3.563, 12.64]]}, "structure_after_r2SCAN": {"cell_angstrom": [10.5, 10.5, 30.0], "elements": "Si Si O O O O Si Si O Si Si Si O O Si O O O O O Si Si Si O Si Si O O Si Si O Si O O O O O Si Si O O O O O O O O O O O Si O Si O O O Si O O O Si O O O O O O O O Si Si O O O O O O O O Hf Hf O Hf Hf O O Hf O O Hf Hf O O O Hf O O O O O O O Hf O O Hf Hf Hf Hf O O Hf Hf O O O Hf Hf O O O O O O Hf O O Hf Hf O O O O Hf O O Hf O O O Hf O Hf O O Ra O O Ra Ge O Ge O Ge O Ra O O Ra Ge O O O O", "tags": "01010001011101111101010101100000111011110001101110110101101000011001101012222211222222211221121212121111111222211221222111212212121221111122111111111111111111111111", "positions_angstrom": [[0.085, 1.847, 6.514], [1.076, 8.206, 9.574], [5.733, 1.923, 9.176], [8.961, 0.564, 14.744], [9.48, 2.924, 5.883], [9.494, 8.159, 6.454], [8.336, 3.964, 6.509], [5.169, 3.987, 11.3], [6.788, 7.422, 6.224], [1.465, 10.254, 11.953], [6.856, 1.772, 10.294], [2.132, 6.448, 13.341], [6.843, 3.628, 5.935], [4.033, 3.495, 10.2], [4.341, 7.03, 11.448], [10.256, 7.319, 10.025], [8.31, 3.832, 14.42], [0.534, 6.696, 13.558], [8.656, 5.58, 6.405], [9.571, 8.552, 14.746], [0.212, 9.227, 6.805], [0.214, 2.542, 11.602], [4.4, 2.756, 8.781], [10.407, 2.486, 14.84], [8.275, 7.118, 6.886], [8.74, 7.933, 9.852], [2.786, 6.598, 11.834], [4.267, 8.167, 5.442], [3.259, 9.254, 6.193], [3.869, 7.798, 8.561], [1.657, 8.867, 6.081], [5.261, 3.991, 6.196], [8.881, 9.572, 10.087], [7.505, 7.912, 10.976], [4.872, 3.52, 12.794], [4.216, 2.88, 5.571], [4.778, 8.069, 12.669], [7.708, 9.569, 11.258], [10.288, 7.118, 14.984], [2.812, 9.945, 12.813], [1.594, 2.156, 5.965], [10.28, 0.24, 6.318], [2.362, 7.375, 8.989], [4.577, 7.804, 10.031], [2.591, 5.099, 14.107], [8.092, 7.309, 8.506], [8.31, 1.668, 9.628], [1.552, 9.173, 10.76], [6.618, 3.242, 11.019], [3.715, 9.208, 7.763], [5.505, 2.448, 13.867], [0.212, 9.967, 12.913], [5.203, 6.975, 6.122], [9.044, 6.192, 15.386], [8.313, 3.641, 8.09], [9.359, 1.955, 12.286], [9.386, 9.803, 13.782], [0.012, 2.103, 8.115], [8.119, 9.598, 12.808], [4.516, 6.73, 7.561], [3.172, 1.799, 6.242], [5.078, 5.465, 5.496], [3.427, 1.845, 7.853], [10.198, 3.311, 10.249], [1.257, 1.272, 11.386], [3.462, 0.288, 5.685], [4.916, 3.97, 7.808], [6.441, 2.337, 20.354], [6.673, 0.298, 11.006], [9.313, 2.744, 8.984], [3.7, 8.884, 13.697], [0.502, 9.185, 8.423], [1.174, 8.873, 19.239], [4.787, 4.453, 22.721], [2.31, 2.698, 24.479], [5.119, 6.203, 24.533], [10.369, 2.696, 24.534], [2.31, 6.2, 24.48], [7.612, 4.562, 17.159], [7.908, 6.18, 18.412], [3.676, 9.7, 23.006], [7.559, 9.701, 24.478], [6.264, 7.949, 24.108], [1.012, 4.445, 24.109], [4.786, 0.951, 22.722], [2.259, 7.95, 22.52], [1.012, 7.946, 24.107], [8.158, 0.784, 18.885], [7.649, 4.655, 19.74], [1.015, 0.946, 24.109], [8.927, 9.699, 23.006], [6.34, 10.093, 20.432], [6.504, 7.111, 17.178], [10.039, 0.947, 22.721], [2.547, 7.718, 20.3], [7.509, 7.946, 22.52], [2.704, 2.59, 14.88], [2.31, 9.698, 24.479], [8.953, 9.984, 20.906], [7.561, 6.201, 24.48], [1.002, 6.409, 20.152], [3.678, 9.348, 21.011], [5.603, 4.077, 20.65], [5.582, 3.357, 15.199], [2.734, 3.828, 17.456], [0.434, 7.088, 18.331], [7.875, 2.909, 18.686], [3.675, 6.202, 23.006], [6.262, 0.949, 24.108], [5.118, 9.699, 24.533], [7.557, 2.698, 24.478], [10.654, 1.034, 16.553], [9.349, 4.241, 16.105], [10.37, 6.197, 24.531], [2.259, 4.449, 22.523], [4.441, 5.536, 16.365], [8.926, 2.696, 23.007], [8.926, 6.197, 23.006], [5.116, 2.702, 24.534], [6.954, 1.811, 13.516], [8.904, 2.359, 20.787], [2.64, 6.619, 18.118], [10.037, 4.445, 22.722], [9.582, 10.01, 17.101], [3.676, 2.701, 23.006], [7.509, 0.948, 22.522], [5.061, 4.584, 18.774], [6.261, 4.45, 24.11], [4.736, 3.343, 16.996], [7.506, 4.45, 22.523], [6.392, 6.833, 19.726], [2.259, 0.951, 22.521], [10.037, 7.948, 22.719], [5.568, 8.361, 20.701], [9.136, 7.885, 18.719], [4.376, 8.342, 18.985], [4.849, 6.55, 18.191], [4.541, 1.183, 13.927], [4.788, 7.951, 22.719], [10.369, 9.696, 24.533], [9.91, 9.999, 19.076], [6.246, 2.289, 17.762], [2.446, 5.477, 16.432], [9.925, 5.382, 18.01], [0.793, 4.594, 15.605], [1.031, 3.735, 20.083], [4.149, 1.341, 16.742], [0.716, 0.985, 18.511], [6.696, 10.214, 16.75], [1.398, 3.513, 14.272], [0.859, 7.133, 16.236], [3.347, 0.866, 15.236], [1.751, 0.24, 15.659], [8.669, 2.201, 13.876], [3.976, 6.382, 20.877], [3.52, 0.819, 19.374], [5.217, 5.635, 11.391], [9.423, 2.605, 17.316], [6.449, 5.913, 14.577], [7.673, 0.875, 20.657], [4.227, 9.572, 15.044], [3.897, 3.017, 20.878], [2.816, 7.626, 14.228], [0.95, 3.627, 12.56]]}, "run_times": ["melt and quench of 2 cells with the learned potential PET-MAD, 64 runs (164 atoms): 2,034 to 4,594 s each on 4 vCPUs (AMD EPYC, Intel Xeon).", "r²SCAN relaxation, 128 runs (164 atoms): 271 to 3,019 s each on 16 vCPUs (AMD EPYC, Intel Xeon).", "HSE06 single point, 4 runs (164 atoms): 438 to 837 s each on 16 vCPUs (AMD EPYC, Intel Xeon)."]}